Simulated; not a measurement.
{"material": "amorphous SiO₂/largely crystalline HfO₂ with an oxide layer of 75% Dy and 25% Ge", "family": "dipole layers between amorphous silica and largely crystalline hafnia", "design": {"dopant": "Ge", "codopant": "Dy", "share": 75}, "added_cations_1e14_per_cm2": {"Dy": 5.44, "Ge": 1.81}, "method": "Learned potentials made this structure. NEP89 quenched the two films, and PET-MAD relaxed them, and then, with every mass set to 25 u, melted the middle of the stack at 5000 K, held it at 3200 K for 4.5 ps, cooled it to 1400 K in 9 ps and then to 100 K, and relaxed it. r²SCAN in our DFT code at 500 eV (PAW, Γ point, dipole correction) then relaxed it for up to 12 steps, towards 0.12 eV/Å. Atoms tagged 0 stayed where the potentials put them, and those tagged 2 moved as one body. The undoped stacks' and crystalline oxides' values were calculated beforehand in our DFT code, with the same PAW files. A threshold shift is the vacuum step of a blank, which is the same stack with a layer of HfO₂, less this stack's. The learned potential is poor for open 4f shells, so it melted Y in place of Dy, and only the DFT relaxation tells the two apart. There Dy is trivalent, with its 4f electrons held in the core, so their levels are left out of the gap.", "check_against_measurements": "This method missed its check: for six elements, differences between mean shifts were 0.32 V off, where 0.25 was allowed and predicting no change gives 0.44. That supports a large change's direction, and not its size. The other quantities are unchecked. Measured with Dy alone, in other stacks: about −0.25 V from a 1 nm cap, of which an unknown share reached the interface (Van Elshocht et al., Journal of Vacuum Science and Technology B 27, 209, 2009). No measured shift was compared for Ge.", "limits": "There is no silicon channel, gate metal or fixed charge, and the layer was put at the interface by hand. The potentials have no explicit long-range electrostatics. PET-MAD's energies favour large dipoles more than r²SCAN's do, so it probably exaggerates differences between layers. The slab's free faces can set its gap. The melt's height is fixed by an assumed volume for each oxide, which the added thickness mostly repeats.", "note": "This is one small glass. Its step scatters from glass to glass by 0.6 to 1.2 V, depending on the layer, so only the mean of many is a prediction. A state's shares are as our DFT code divides it among the atoms, and another division would give other shares.", "caution": "Some of these results are doubtful; see the notes after them.", "zero_of_the_shifts": "The blank only adds HfO₂ to HfO₂, which should shift nothing, yet its vacuum step lies 0.26 ± 0.05 V from that of the stack with no layer, for an unknown cause. So the zero of these shifts is unsure by about that much, and those from the blank were mostly more negative than the measured ones.", "threshold_shift_of_all_cells_V": {"mean": -0.312, "standard_error": 0.073, "cells": 125, "mean_from_the_stack_with_no_layer": -0.043}, "r2SCAN": {"vacuum_step_hafnia_less_silica_eV": -0.858, "slab_gap_eV": 4.33, "highest_filled_state_shares": {"Si": 0.0, "O": 0.93, "Hf": 0.05, "Dy": 0.02, "Ge": 0.0}, "lowest_empty_state_shares": {"Si": 0.07, "O": 0.62, "Hf": 0.06, "Dy": 0.19, "Ge": 0.06}, "threshold_shift_V": -0.651, "largest_force_left_eV_per_angstrom": 0.368, "dopants": {"Dy": {"effective_coordination_number": 4.63, "oxygen_bond_angstrom": 2.235, "share_of_its_oxygens_on_Si": 0.52, "share_of_its_oxygens_on_Hf": 0.39}, "Ge": {"effective_coordination_number": 3.84, "oxygen_bond_angstrom": 1.756, "share_of_its_oxygens_on_Si": 0.25, "share_of_its_oxygens_on_Hf": 0.5}}, "Si_O_Si_bridges": 43, "oxygens_on_one_Si": 10, "O_O_bonds": 0}, "structure_from_the_learned_potentials": {"cell_angstrom": [10.5, 10.5, 29.0], "elements": "Si O O O O O O Si O Si O O Si O Si Si O O O O O O O Si O Si Si Si O Si O O Si O Si O O O Si Si O O O O O O Si Si O O O O O O Si Si O O O O O Si Si O O O O Si O Si O Si O Hf Hf O Hf Hf Hf O O Hf Hf O O Hf Hf O Hf O O O O O O O Hf O Hf Hf O O O Hf O O O O O O Hf O O Hf O O O Hf O O O Hf O O O Hf O Hf O O O O O O O Hf Hf O Hf Hf O O O O O O O O O Dy Dy Ge O O O Ge O O O Dy O Dy Dy Dy O", "tags": "000101010101000101100110101010011100000101101001111000110010110010111110122221212221221211212122211112212211221111111222222112211121212112212111111111111111111111111", "positions_angstrom": [[4.192, 7.309, 6.249], [10.113, 2.678, 6.925], [5.676, 0.878, 5.127], [7.006, 7.254, 16.884], [7.445, 2.252, 6.632], [3.787, 8.14, 12.279], [2.158, 2.069, 6.403], [5.348, 8.338, 11.805], [2.629, 6.923, 6.021], [0.029, 2.031, 12.118], [1.363, 6.406, 8.349], [10.437, 7.88, 9.85], [7.486, 5.762, 8.583], [6.693, 7.176, 8.47], [5.198, 10.013, 5.946], [8.547, 0.26, 9.774], [8.448, 8.192, 6.382], [7.273, 5.242, 10.138], [10.35, 5.294, 10.484], [10.499, 6.681, 5.982], [5.989, 3.708, 5.259], [3.462, 2.703, 10.76], [1.952, 6.54, 10.943], [3.377, 1.341, 7.199], [1.352, 8.958, 11.772], [1.363, 6.176, 6.722], [0.405, 10.457, 14.417], [5.959, 2.256, 6.009], [6.046, 2.244, 11.608], [1.162, 3.162, 7.085], [6.44, 9.789, 6.967], [5.137, 4.505, 11.897], [0.704, 6.448, 9.797], [9.907, 10.303, 10.562], [8.837, 1.728, 7.23], [5.156, 6.067, 5.889], [8.263, 9.516, 8.785], [6.666, 4.734, 7.629], [5.213, 7.354, 9.087], [9.227, 7.846, 13.832], [4.788, 8.552, 5.343], [8.877, 2.198, 11.973], [4.796, 5.994, 9.847], [4.737, 2.256, 7.109], [7.476, 0.319, 10.978], [1.644, 3.34, 8.64], [6.424, 5.077, 6.035], [7.368, 1.457, 12.152], [7.082, 1.239, 13.759], [4.181, 2.655, 13.478], [5.063, 7.411, 14.821], [8.926, 6.031, 7.9], [8.643, 1.626, 8.837], [3.774, 10.405, 6.615], [4.608, 2.944, 11.936], [5.893, 5.587, 10.994], [4.245, 7.67, 7.846], [7.83, 5.786, 5.534], [5.235, 8.571, 10.178], [1.404, 4.589, 6.398], [1.961, 10.311, 14.856], [10.36, 8.869, 11.117], [8.938, 6.659, 6.389], [8.978, 0.225, 6.617], [10.307, 1.05, 15.487], [2.813, 1.052, 8.696], [0.593, 3.286, 12.981], [2.227, 2.241, 9.752], [0.954, 1.943, 10.741], [2.293, 7.665, 12.082], [6.161, 6.899, 11.922], [8.029, 9.513, 7.175], [1.118, 7.486, 16.371], [9.607, 1.517, 23.446], [4.359, 9.35, 22.346], [0.86, 7.911, 23.87], [6.108, 1.515, 23.447], [0.904, 3.204, 18.42], [9.607, 6.766, 23.445], [4.261, 9.659, 20.151], [2.609, 8.233, 22.053], [7.857, 9.353, 22.349], [2.608, 6.763, 23.442], [4.415, 4.398, 20.207], [0.855, 5.47, 23.812], [0.858, 4.099, 22.344], [9.617, 5.724, 19.719], [7.853, 5.473, 23.819], [2.499, 0.534, 19.717], [0.841, 9.611, 20.224], [7.859, 2.665, 23.873], [7.945, 9.6, 20.173], [6.108, 2.985, 22.057], [2.436, 9.696, 18.214], [7.859, 7.914, 23.873], [4.357, 7.911, 23.871], [7.857, 4.103, 22.347], [6.108, 1.82, 18.232], [7.967, 8.406, 18.28], [6.118, 0.459, 19.754], [6.851, 5.032, 14.93], [2.608, 2.983, 22.052], [4.356, 2.662, 23.871], [4.238, 8.653, 18.322], [7.853, 0.224, 23.821], [9.596, 0.264, 21.862], [7.898, 1.625, 19.951], [9.715, 9.516, 18.22], [0.86, 2.661, 23.87], [2.604, 0.259, 21.86], [2.799, 5.847, 19.717], [6.168, 9.403, 18.442], [2.789, 7.204, 18.176], [4.366, 3.051, 18.368], [0.267, 0.662, 12.977], [9.66, 6.978, 18.004], [9.407, 8.084, 12.221], [0.859, 9.349, 22.345], [9.607, 8.238, 22.058], [6.103, 0.262, 21.861], [0.855, 0.22, 23.814], [4.358, 4.1, 22.344], [2.605, 5.509, 21.86], [9.573, 4.373, 18.142], [4.7, 6.942, 19.583], [6.108, 6.763, 23.446], [6.102, 5.512, 21.859], [6.162, 5.627, 19.783], [0.795, 1.675, 19.841], [0.911, 6.845, 19.849], [4.358, 0.22, 23.817], [7.845, 2.611, 16.305], [6.109, 8.236, 22.058], [4.242, 1.64, 19.84], [9.596, 5.513, 21.86], [7.772, 3.034, 18.475], [9.627, 0.395, 19.752], [9.608, 2.987, 22.058], [2.608, 1.514, 23.444], [0.914, 8.226, 18.344], [4.358, 5.469, 23.816], [7.776, 6.895, 19.672], [7.912, 4.343, 20.18], [0.749, 4.347, 20.162], [6.128, 4.356, 18.207], [2.656, 4.382, 18.39], [10.068, 9.07, 14.502], [1.874, 6.931, 13.465], [5.885, 9.45, 12.785], [2.855, 8.202, 15.216], [2.434, 2.201, 15.596], [8.813, 1.131, 16.41], [4.399, 9.303, 16.38], [9.75, 6.339, 14.208], [2.479, 1.889, 17.875], [6.559, 6.671, 15.274], [9.521, 1.705, 17.991], [1.022, 3.74, 16.34], [4.373, 2.884, 16.288], [6.058, 3.052, 14.898], [7.83, 10.208, 16.362], [10.364, 5.691, 16.293], [0.443, 5.332, 12.526], [6.192, 9.611, 14.9], [7.69, 7.892, 14.384]]}, "structure_after_r2SCAN": {"cell_angstrom": [10.5, 10.5, 29.0], "elements": "Si O O O O O O Si O Si O O Si O Si Si O O O O O O O Si O Si Si Si O Si O O Si O Si O O O Si Si O O O O O O Si Si O O O O O O Si Si O O O O O Si Si O O O O Si O Si O Si O Hf Hf O Hf Hf Hf O O Hf Hf O O Hf Hf O Hf O O O O O O O Hf O Hf Hf O O O Hf O O O O O O Hf O O Hf O O O Hf O O O Hf O O O Hf O Hf O O O O O O O Hf Hf O Hf Hf O O O O O O O O O Dy Dy Ge O O O Ge O O O Dy O Dy Dy Dy O", "tags": "000101010101000101100110101010011100000101101001111000110010110010111110122221212221221211212122211112212211221111111222222112211121212112212111111111111111111111111", "positions_angstrom": [[4.192, 7.309, 6.249], [10.113, 2.678, 6.925], [5.676, 0.878, 5.127], [7.103, 7.585, 16.955], [7.445, 2.252, 6.632], [3.784, 7.988, 12.328], [2.158, 2.069, 6.403], [5.327, 8.356, 11.791], [2.629, 6.923, 6.021], [0.15, 2.071, 11.972], [1.363, 6.406, 8.349], [10.377, 7.744, 9.92], [7.486, 5.762, 8.583], [6.693, 7.176, 8.47], [5.198, 10.013, 5.946], [8.698, 0.243, 9.715], [8.448, 8.192, 6.382], [7.344, 5.272, 10.144], [10.374, 5.147, 10.427], [10.499, 6.681, 5.982], [5.989, 3.708, 5.259], [3.626, 2.866, 10.554], [1.956, 6.421, 10.902], [3.377, 1.341, 7.199], [1.347, 8.782, 11.807], [1.363, 6.176, 6.722], [0.77, 10.551, 14.086], [5.959, 2.256, 6.009], [6.212, 2.336, 11.186], [1.162, 3.162, 7.085], [6.44, 9.789, 6.967], [5.39, 4.515, 11.987], [0.691, 6.355, 9.789], [10.144, 10.274, 10.281], [8.837, 1.728, 7.23], [5.156, 6.067, 5.889], [8.263, 9.516, 8.785], [6.666, 4.734, 7.629], [5.213, 7.354, 9.087], [9.318, 8.144, 13.707], [4.788, 8.552, 5.343], [9.054, 2.473, 11.674], [4.851, 5.994, 9.897], [4.737, 2.256, 7.109], [7.744, 0.344, 11.006], [1.644, 3.34, 8.64], [6.424, 5.077, 6.035], [7.568, 1.714, 11.85], [7.269, 1.61, 13.44], [4.33, 2.547, 13.189], [5.167, 7.201, 14.881], [8.926, 6.031, 7.9], [8.643, 1.626, 8.837], [3.774, 10.405, 6.615], [4.788, 2.966, 11.716], [5.998, 5.649, 11.019], [4.245, 7.67, 7.846], [7.83, 5.786, 5.534], [5.164, 8.576, 10.173], [1.404, 4.589, 6.398], [2.369, 10.478, 14.149], [10.402, 8.889, 11.049], [8.938, 6.659, 6.389], [8.978, 0.225, 6.617], [11.0, 1.281, 15.164], [2.813, 1.052, 8.696], [0.821, 3.195, 12.923], [2.338, 2.29, 9.695], [1.139, 1.911, 10.693], [2.281, 7.474, 12.099], [6.247, 6.986, 11.904], [8.029, 9.513, 7.175], [1.705, 8.135, 15.846], [10.211, 2.183, 22.772], [4.963, 10.016, 21.671], [1.464, 8.577, 23.196], [6.712, 2.181, 22.773], [1.484, 3.796, 17.787], [10.211, 7.432, 22.771], [4.867, 10.306, 19.501], [3.213, 8.9, 21.379], [8.461, 10.019, 21.674], [3.212, 7.429, 22.768], [5.01, 5.047, 19.507], [1.459, 6.136, 23.138], [1.462, 4.766, 21.67], [10.191, 6.362, 19.055], [8.457, 6.139, 23.145], [3.101, 1.151, 19.048], [1.456, 10.27, 19.567], [8.463, 3.331, 23.198], [8.54, 10.259, 19.514], [6.712, 3.652, 21.383], [3.079, 10.257, 17.589], [8.463, 8.58, 23.199], [4.961, 8.577, 23.197], [8.46, 4.769, 21.672], [6.684, 2.439, 17.498], [8.563, 9.052, 17.797], [6.677, 1.136, 19.073], [7.37, 5.454, 14.729], [3.212, 3.649, 21.378], [4.96, 3.328, 23.197], [4.867, 9.172, 17.773], [8.457, 0.89, 23.147], [10.2, 0.93, 21.187], [8.458, 2.282, 19.277], [10.322, 10.15, 17.639], [1.464, 3.328, 23.196], [3.208, 0.925, 21.186], [3.355, 6.434, 19.068], [6.749, 10.058, 17.8], [3.407, 7.77, 17.544], [4.916, 3.697, 17.74], [0.102, 0.63, 12.711], [10.146, 7.612, 17.333], [9.25, 8.49, 12.128], [1.462, 10.016, 21.67], [10.211, 8.904, 21.383], [6.707, 0.929, 21.187], [1.459, 0.887, 23.14], [4.962, 4.767, 21.67], [3.209, 6.175, 21.185], [10.188, 4.998, 17.482], [5.216, 7.582, 19.131], [6.712, 7.429, 22.772], [6.706, 6.178, 21.185], [6.765, 6.349, 19.023], [1.393, 2.32, 19.254], [1.469, 7.484, 19.177], [4.962, 0.886, 23.142], [8.494, 3.109, 15.622], [6.713, 8.902, 21.383], [4.849, 2.276, 19.192], [10.2, 6.179, 21.186], [8.352, 3.678, 17.812], [10.244, 1.066, 19.126], [10.212, 3.653, 21.383], [3.212, 2.18, 22.77], [1.503, 8.877, 17.726], [4.962, 6.135, 23.141], [8.435, 7.577, 19.222], [8.479, 5.004, 19.468], [1.373, 5.006, 19.5], [6.678, 4.938, 17.535], [3.208, 4.983, 17.702], [10.322, 9.242, 14.366], [1.912, 6.645, 13.432], [5.76, 9.535, 12.744], [3.495, 8.572, 14.732], [2.855, 2.562, 14.984], [9.438, 1.648, 15.89], [4.977, 9.797, 15.779], [9.82, 6.617, 13.923], [3.017, 2.428, 17.293], [6.798, 6.944, 15.305], [10.127, 2.348, 17.406], [1.56, 4.208, 15.689], [4.782, 3.48, 15.704], [6.512, 3.542, 14.514], [8.42, 10.75, 15.914], [11.146, 6.289, 15.699], [0.393, 5.21, 12.484], [6.686, 10.216, 14.586], [7.86, 8.27, 14.445]]}, "notes_on_the_results": {"known_limit": "Where our DFT code holds a lanthanide's 4f shell in the core, it uses pslibrary's PAW files with an added f projector. That projector was set by agreement with VASP, so a repeat in VASP isn't wholly independent. "}, "run_times": ["melt and quench of 2 cells with the learned potential PET-MAD, 64 runs (165 atoms): 2,456 to 5,057 s each on 4 vCPUs (AMD EPYC, Intel Xeon).", "r²SCAN relaxation in our DFT code, 128 runs (165 atoms): 150 to 1,393 s each on 16 vCPUs (AMD EPYC, Intel Xeon).", "HSE06 single point in our DFT code, 3 runs (165 atoms): 461 to 1,679 s each on 16 vCPUs (AMD EPYC, Intel Xeon)."]}